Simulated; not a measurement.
{"formula": "Ca3Br5Cl", "space_group": "Cmmm", "property": "spin–orbit splittings at the band edges", "method": {"name": "r²SCAN with spin–orbit coupling", "program": "dft", "known_error": "In our tests on 11 semiconductors with no atom heavier than tellurium, r²SCAN's split-off energies were typically 5% under the measured ones (in Carrier and Wei, arXiv:cond-mat/0403409), while its gaps are usually too narrow, and its spin splittings have had only one test against measurement (Sakano et al., arXiv:1205.3005)."}, "notes": ["The bands, and so the gap, were made self-consistent with spin–orbit coupling, with no atom moved.", "The crystal has an inversion, which with time reversal keeps every level twofold, so no band's spins are split.", "The remaining notes are on the crystal's structure and ground state.", "The gap of a halide in r²SCAN+rVV10 is typically 25 to 35% too narrow, by our tests."], "structure": {"cell": {"a": 9.581, "b": 28.035, "c": 4.304}, "sites": [["Ca", "2a", 0, 0, 0], ["Ca", "2c", 0.5, 0, 0.5], ["Ca", "4i", 0, 0.3407, 0], ["Ca", "4j", 0, 0.1695, 0.5], ["Br", "4g", 0.3014, 0, 0], ["Br", "4j", 0, 0.0671, 0.5], ["Br", "4j", 0, 0.2715, 0.5], ["Br", "8p", 0.1997, 0.1661, 0], ["Cl", "4j", 0, 0.4018, 0.5]], "relaxed_in": "r²SCAN+rVV10", "starting_structure": "a calculated one from the Alexandria database"}, "values": {"r²SCAN_gap_without_the_coupling_eV": 5.02, "r²SCAN_gap_with_the_coupling_eV": 5.0, "valence_top_at": "Γ", "conduction_bottom_at": "Γ", "valence_spin_splitting_meV": 0, "valence_spin_splitting_coefficient_α_eV_Å": 0, "conduction_spin_splitting_meV": 0, "conduction_spin_splitting_coefficient_α_eV_Å": 0}, "ground_state": {"method": "r²SCAN+rVV10", "program": "dft", "energy_above_hull_meV_per_atom": 15, "magnetic_order": "none"}, "notes_on_the_results": {"notes": ["Without the coupling, neither edge is a threefold level that lies clear of the other bands, so no split-off energy is given."]}, "run_times": {"this_property": ["r²SCAN single point, 2 runs (18 atoms): 16 s (18 k-points) and 38 s (72 k-points) on 4 vCPUs (Intel Xeon).", "r²SCAN single point with band energies (18 atoms, 18 k-points, bands at 36 k-points): 10 s on 16 vCPUs (AMD EPYC).", "r²SCAN single point with band energies (18 atoms, 18 k-points, bands at 4 k-points): 12 s on 4 vCPUs (Intel Xeon).", "r²SCAN+SOC single point with band energies (18 atoms, 18 k-points, with a search for the band edges over many further k-points): 65 s on 16 vCPUs (Intel Xeon).", "Together these used 24 vCPU-minutes."]}}